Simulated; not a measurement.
{"formula": "Ca5Sn2As6", "space_group": "Pbam", "property": "band gap under pressure", "method": {"name": "r²SCAN+rVV10, from cells of slightly less and more volume with the shape and atoms relaxed, at 0 K", "program": "dft", "known_error": "In our tests of r²SCAN on nine mostly stiff crystals without moments, the gap's dE/d ln V was on average 1.0 eV from the measured one and its dE/dP 7 meV per GPa, though a soft crystal's error per GPa can be many times that."}, "notes": ["The slopes leave out spin–orbit coupling, which can change them."], "caution": "The crystal's structure or ground state is in some doubt; see the notes after the results.", "structure": {"cell": {"a": 11.806, "b": 13.577, "c": 4.124}, "sites": [["Ca", "2a", 0, 0, 0], ["Ca", "4g", 0.1234, 0.2396, 0], ["Ca", "4g", 0.128, 0.5656, 0], ["Sn", "4h", 0.2141, 0.8927, 0.5], ["As", "4g", 0.1259, 0.7982, 0], ["As", "4h", 0.0674, 0.3877, 0.5], ["As", "4h", 0.1693, 0.0808, 0.5]], "relaxed_in": "r²SCAN+rVV10", "starting_structure": "a calculated one from the Materials Project"}, "values": {"gap_slope_with_pressure_meV_per_GPa": null, "gap_slope_with_log_volume_eV": null, "least_direct_gap_slope_with_log_volume_eV": null, "hydrostatic_bulk_modulus_GPa": null}, "ground_state": {"method": "r²SCAN+rVV10", "program": "dft", "energy_above_hull_meV_per_atom": 0, "band_gap_eV": 0.54, "band_gap_with_spin_orbit_eV": 0.53, "magnetic_order": "none"}, "notes_on_the_results": {"notes": ["Under pressure the cell's shape doesn't follow smoothly, so the numbers that follow may be far off, and don't count as results. With 2% less and more volume (steps of 0.02 in ln V), and the shape and atoms relaxed, the pressure changes by +1.05 and −0.96 GPa, which is a bulk modulus of 50.2 GPa. Each 1% of volume changes a by 0.40%, b by 0.31% and c by 0.29%. The r²SCAN+rVV10 gap changes by +6 meV when squeezed and by −8 meV when stretched, so dE/d ln V is −0.35 eV and dE/dP is 7.0 meV per GPa. The least direct gap changes by +8 meV when squeezed and by −10 meV when stretched, so its dE/d ln V is −0.44 eV and its dE/dP is 8.8 meV per GPa.", "The remaining notes are on the crystal's structure and ground state.", "At its size, the gap in r²SCAN+rVV10 is typically 20 to 40% too narrow, by our tests, and can be under half the real one."]}, "run_times": {"this_property": ["r²SCAN+rVV10 relaxation in a fixed cell, 8 runs (26 atoms, 72 k-points): from 37 s (1 step) to 83 s (7 steps) on 16 vCPUs (AMD EPYC), summing to 6.9 min.", "r²SCAN+rVV10 single point with band energies, 3 runs (26 atoms, 40 k-points, bands at 16 k-points): 16 to 18 s each on 16 vCPUs (AMD EPYC), summing to 52 s.", "Together these used 2.1 vCPU-hours."]}}